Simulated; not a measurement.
{"formula": "YSc", "space_group": "C2/m", "property": "plasma frequency and Fermi velocity", "method": {"name": "r²SCAN", "program": "The DFT code and BoltzTraP2 26.3.1", "known_error": "In our tests on 28 metals, its plasma frequencies missed the measured ones by 13% in the median and were mostly too high, most of all in the magnets Fe and FeSn, at 1.7 and 2.6 times the measured."}, "notes": ["BoltzTraP2 interpolated the bands from 296 irreducible k-points. The sums over the Fermi surface are at 300 K, without spin–orbit coupling. The plasma frequency is Drude's, unscreened. All electrons are taken to have one mean free path λ, which isn't calculated. Correlations that make electrons heavier are left out.", "These are the figures of the magnetic order that is given, and can change much with that order.", "The remaining notes are on the crystal's structure and ground state.", "r²SCAN can give a metal moments that are too large, or that the real one lacks, and can choose the wrong order."], "caution": "The crystal's structure or ground state is in some doubt; see the notes after the results.", "structure": {"cell": {"a": 12.41, "b": 3.527, "c": 5.937, "beta": 116.61}, "sites": [["Y", "4i", 0.1159, 0, 0.2977], ["Sc", "4i", 0.3629, 0, 0.1883]], "relaxed_in": "r²SCAN", "starting_structure": "a calculated one from the Alexandria database"}, "values": {"plasma_frequency_eV": 1.79, "rms_fermi_velocity_1e5_m_per_s": 1.91, "resistivity_times_mean_free_path_1e-16_ohm_m2": 32.1, "lowest_plasma_frequency_eV": 1.1, "highest_plasma_frequency_eV": 2.09, "resistivity_times_mean_free_path_along_best_axis_1e-16_ohm_m2": 23.5, "resistivity_times_mean_free_path_along_worst_axis_1e-16_ohm_m2": 74.4}, "ground_state": {"method": "r²SCAN", "program": "dft", "energy_above_hull_meV_per_atom": 39, "magnetic_order": "antiferromagnetic", "kind_of_order_is_decided_in_this_method": false}, "notes_on_the_results": {"notes": ["The plasma frequency is 2.09 eV along b, 2.00 at 8° from [10−1] and 1.10 at 27° from the normal to the ab plane, with a root mean square of 1.79. On their own k-mesh, these sums have 0.97 states per eV and atom at the Fermi level.", "The resistivity times λ is 23.5 × 10⁻¹⁶ Ω m² along b, 26.7 at 9° from [10−1] and 74.4 at 29° from the normal to the ab plane, with a harmonic mean of 32.1.", "The remaining notes are on the crystal's structure and ground state.", "Another structure of this formula, one from Alexandria in space group Pmma, lies 9 meV per atom below the crystal.", "The magnetic order is undecided, since the lowest states are too close to rank with confidence."]}, "run_times": {"this_property": ["r²SCAN single point with band energies, 3 runs (8 atoms, 960 k-points, spin-polarised): from 43 s (bands at 111 k-points) to 1.8 min (bands at 296 k-points) on 16 vCPUs, summing to 3.6 min.", "BoltzTraP2, band interpolation and Boltzmann transport, 2 runs (8 atoms, 16 bands): 5 s (111 irreducible k-points) and 5 s (296 irreducible k-points) on 4 vCPUs (AMD EPYC).", "Together these used 59 vCPU-minutes."]}}